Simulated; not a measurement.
{"formula": "LaAu2Ge2", "space_group": "P4/nmm", "property": "plasma frequency and Fermi velocity", "method": {"name": "r²SCAN", "program": "The DFT code and BoltzTraP2 26.3.1", "known_error": "In our tests on 28 metals, its plasma frequencies missed the measured ones by 13% in the median and were mostly too high, most of all in the magnets Fe and FeSn, at 1.7 and 2.6 times the measured."}, "notes": ["BoltzTraP2 interpolated the bands from 5658 irreducible k-points. The sums over the Fermi surface are at 300 K, without spin–orbit coupling. The plasma frequency is Drude's, unscreened. All electrons are taken to have one mean free path λ, which isn't calculated. Correlations that make electrons heavier are left out."], "values": {"plasma_frequency_eV": 4.28, "rms_fermi_velocity_1e5_m_per_s": 6.92, "resistivity_times_mean_free_path_1e-16_ohm_m2": 20.3, "lowest_plasma_frequency_eV": 3.36, "highest_plasma_frequency_eV": 4.67, "resistivity_times_mean_free_path_along_best_axis_1e-16_ohm_m2": 17.0, "resistivity_times_mean_free_path_along_worst_axis_1e-16_ohm_m2": 33.3}, "structure": {"origin_choice": 2, "cell": {"a": 4.506, "c": 10.374}, "sites": [["La", "2c", 0.25, 0.25, 0.2488], ["Au", "2a", 0.75, 0.25, 0], ["Au", "2c", 0.25, 0.25, 0.6257], ["Ge", "2b", 0.75, 0.25, 0.5], ["Ge", "2c", 0.25, 0.25, 0.8678]], "relaxed_in": "r²SCAN", "starting_structure": "a calculated one from the Open Quantum Materials Database"}, "ground_state": {"method": "r²SCAN", "program": "dft", "energy_above_hull_meV_per_atom": 0, "magnetic_order": "none"}, "notes_on_the_results": {"notes": ["The plasma frequency is 4.67 eV in the ab plane and 3.36 along c, with a root mean square of 4.28. On their own k-mesh, these sums have 0.31 states per eV and atom at the Fermi level.", "The resistivity times λ is 17.0 × 10⁻¹⁶ Ω m² in the ab plane and 33.3 along c, with a harmonic mean of 20.3.", "The remaining notes are on the crystal's structure and ground state.", "The crystal's relaxation began in space group P2_1/m with 10 atoms in the primitive cell, and ended within 0.03 Å of the higher symmetry of space group P4/nmm."]}, "run_times": {"this_property": ["r²SCAN single point with band energies, 13 runs (10 atoms, 210 k-points): from 10 s (bands at 105 k-points) to 51 s (bands at 1,415 k-points) on 16 vCPUs (AMD EPYC), summing to 6.5 min.", "BoltzTraP2, band interpolation and Boltzmann transport, 4 runs (10 atoms, 4 bands): from 5 s (105 irreducible k-points) to 17 s (1,991 irreducible k-points) on 4 vCPUs (Intel Xeon), summing to 35 s.", "BoltzTraP2, band interpolation and Boltzmann transport (10 atoms, 4 bands, 5,658 irreducible k-points): 73 s on 32 vCPUs (AMD EPYC).", "Together these used 2.4 vCPU-hours."]}}